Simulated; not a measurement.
{"formula": "(NH4)2V3O8", "space_group": "P4bm", "property": "lattice thermal conductivity", "of": {"temperature_K": 300}, "method": {"name": "harmonic phonons by finite displacements in r²SCAN+U+rVV10", "program": "Our DFT code for the forces and phonopy 4.13 for the interpolation, with our own scripts for the force constants and sums", "known_error": "In our tests of r²SCAN, 11 of 136 crystals with a measured structure had an imaginary mode, and in 7 crystals whose lowest mode was at 20i to 73i cm⁻¹, VASP's lay within 9 cm⁻¹ of it."}, "notes": ["The remaining notes are on the crystal's structure and ground state.", "r²SCAN+U+rVV10 can choose the wrong magnetic order, or give one to a crystal that really has none.", "A U can give moments to a compound with one d electron that really has none, as it does the metal SrVO₃, and VO₂, whose ions really pair."], "caution": "Some of these results are doubtful; see the notes after them.", "values": {"conductivity_W_per_m_K": null}, "structure": {"cell": {"a": 8.867, "c": 5.445}, "sites": [["N", "4c", 0.1734, 0.6734, 0], ["H", "4c", 0.107, 0.607, 0.1087], ["H", "4c", 0.2436, 0.7436, 0.1008], ["H", "8d", 0.1065, 0.7394, 0.8905], ["V", "2a", 0, 0, 0.5357], ["V", "4c", 0.3674, 0.8674, 0.5387], ["O", "2a", 0, 0, 0.2427], ["O", "2b", 0.5, 0, 0.6577], ["O", "4c", 0.3724, 0.8724, 0.2378], ["O", "8d", 0.0818, 0.1934, 0.6467]], "relaxed_in": "r²SCAN+U+rVV10 (U = 1 eV on V)", "starting_structure": "a measured one from the Crystallography Open Database"}, "ground_state": {"method": "r²SCAN+U+rVV10", "program": "our DFT code", "energy_above_hull_meV_per_atom": 35, "magnetic_order": "ferromagnetic", "kind_of_order_is_decided_in_this_method": false}, "notes_on_the_results": {"notes": ["No conductivity was calculated, since the Boltzmann equation needs every phonon to be real.", "There are imaginary modes at 6 of the 6 wavevectors that were calculated. The lowest calculated mode is 242i cm⁻¹ at A. It has 96% of its kinetic energy on H, and moves the atoms mostly perpendicular to c. H moves furthest. So the crystal would distort at 0 K, unless zero-point motion prevents it. Heat can make such a structure stable, which harmonic phonons can't show.", "The remaining notes are on the crystal's structure and ground state.", "The magnetic order is undecided, since the lowest states are too close to rank with confidence."]}, "run_times": {"this_property": ["Our DFT code, r²SCAN+U+rVV10 single point, 160 runs (spin-polarised): from 25 s (42 atoms, 64 k-points) to 4.0 min (84 atoms, 32 k-points) on 16 vCPUs, summing to 3.5 h.", "Our DFT code, PBEsol+U single point, 2 runs (42 atoms, 24 k-points, spin-polarised): 33 to 55 s each on 4 vCPUs (Intel Xeon).", "Our DFT code, PBEsol+U search for the lowest filling of the orbitals (42 atoms, 8 k-points, spin-polarised, light settings): 25 s on 4 vCPUs (Intel Xeon Platinum 8488C).", "Our DFT code, PBEsol+U relaxation (42 atoms, 24 k-points, spin-polarised, 9 steps): 65 s on 4 vCPUs (AMD EPYC 9R45).", "Our DFT code, PBEsol+U relaxation (42 atoms, 90 k-points, spin-polarised, 2 steps): 4 s on one H100 GPU.", "Our DFT code, PBEsol+U single point with band energies, 2 runs (42 atoms, 90 k-points, spin-polarised): 1.7 min (bands at 20 k-points) and 2.1 min (bands at 27 k-points) on 4 vCPUs (Intel Xeon 6975P-C).", "Our DFT code, PBEsol+U DFPT permittivity and Born charges with their ground state (42 atoms, 45 k-points, 96-point k-mesh for the field's response in a reduced basis, spin-polarised): 3.4 min on 16 vCPUs (AMD EPYC).", "phonopy, phonon spectrum and thermal properties from given force constants (42 atoms): 10 s on 4 vCPUs (AMD EPYC).", "phonopy, phonon density of states from given force constants (42 atoms): 6 s on 4 vCPUs (AMD EPYC).", "Together these used 58 vCPU-hours and 4 s of an H100."]}}